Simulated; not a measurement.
{"formula": "LaCoPdSb2", "space_group": "P4/nmm", "property": "relaxed structure and formation energy", "method": {"name": "r²SCAN", "program": "dft", "known_error": "On compounds other than oxides and halides in our tests, it missed measured formation enthalpies by 0.06 eV per atom and volumes by 1.6% on average. Its competing phases and elements may have used any of our builds. Put on one zero, their energies agreed within 0.13 meV per atom in nine of ten, but about one magnetic run in fifty ended in another state."}, "notes": ["A learned potential took the relaxation's first steps, and DFT finished it. No distortion of lower symmetry was looked for, except any that an order of spins or orbitals brings, so the crystal may be unstable against one.", "The values with spin–orbit coupling rest on a further run, with no atom moved. All the others leave it out.", "The hull is built from a list of measured and predicted phases of these elements, in the same method. Most of those were relaxed by a learned potential and then loosely by DFT, which in a few left the potential's cell as it was.", "In our tests the cohesive energies of 22 transition metals missed by 0.4 eV per atom on average, and a compound carries its elements' errors in proportion.", "The states at the Fermi level are averaged over about 0.1 eV.", "A label such as Sb1 counts that element's sites, in the structure's order.", "Our list of phases has no other structure of this formula, so none was compared.", "r²SCAN puts the magnetic metals Cr, Fe and Co too low in energy beside many of their compounds, so one that has been made can seem unstable, most of all where that element is among its competing phases. In our tests, the formation energies of CoSb, Co₂P, Zr₂Co, HfCo₂, FeGe, FeSi and Cr₃Si lay about 0.1 to 0.2 eV per atom above measured ones, but those of Pt's alloys with Cr or Fe (CrPt₃, FePt, FePt₃ and Fe₃Pt) lay about as far below."], "structure": {"origin_choice": 2, "cell": {"a": 4.557, "c": 10.132}, "sites": [["La", "2c", 0.25, 0.25, 0.2511], ["Co", "2c", 0.25, 0.25, 0.6083], ["Pd", "2a", 0.75, 0.25, 0], ["Sb", "2b", 0.75, 0.25, 0.5], ["Sb", "2c", 0.25, 0.25, 0.8538]], "relaxed_in": "r²SCAN", "before_relaxation": {"source": "a calculated one from the Open Quantum Materials Database", "space_group": "P4/nmm", "origin_choice": 2, "cell": {"a": 4.573, "c": 10.192}, "sites": [["La", "2c", 0.25, 0.25, 0.2505], ["Co", "2c", 0.25, 0.25, 0.6096], ["Pd", "2a", 0.75, 0.25, 0], ["Sb", "2b", 0.75, 0.25, 0.5], ["Sb", "2c", 0.25, 0.25, 0.8538]]}}, "values": {"formation_energy_eV_per_atom": -0.769, "energy_above_hull_meV_per_atom": 34, "cohesive_energy_eV_per_atom": 4.34, "band_gap_eV": 0.0, "states_at_fermi_level_per_eV_per_atom": 0.39, "unenhanced_sommerfeld_coefficient_mJ_per_K2_per_mol_of_atoms": 0.93, "density_g_per_cm3": 8.65, "volume_Å3_per_atom": 21.04, "magnetic_order": "none", "formation_energy_with_spin_orbit_eV_per_atom": -0.766, "band_gap_with_spin_orbit_eV": 0.0, "states_at_fermi_level_with_spin_orbit_per_eV_per_atom": 0.39, "dimensions_of_bonding": 3, "is_polar": false, "nearest_neighbours_Å": {"Co–Sb": 2.49, "Pd–Sb": 2.72, "La–Sb": 3.39}, "neighbours": {"La": "8 Sb (4 at 3.39 and 4 at 3.40 Å), 4 Pd at 3.42 Å and 5 Co (4 at 3.52 and 1 at 3.62 Å) [1 more Sb at 4.03 Å]", "Co": "5 Sb (1 at 2.49 and 4 at 2.53 Å) and 5 La (4 at 3.52 and 1 at 3.62 Å)", "Pd": "4 Sb at 2.72 Å, 4 Pd at 3.22 Å and 4 La at 3.42 Å", "Sb1": "4 Co at 2.53 Å, 4 Sb at 3.22 Å and 4 La at 3.40 Å", "Sb2": "1 Co at 2.49 Å, 4 Pd at 2.72 Å and 4 La at 3.39 Å [1 more La at 4.03 Å]"}, "shortest_distances_of_other_pairs_Å": {"Co–Co": 3.9}, "lowest_mixture_of_other_formulas": [{"formula": "LaPd2Sb2", "space_group": "P4/nmm", "share_of_atoms": 0.5, "formation_energy_eV_per_atom": -0.955, "structure_is_from": "the Materials Project"}, {"formula": "LaSb", "space_group": "Fm-3m", "share_of_atoms": 0.2, "formation_energy_eV_per_atom": -1.534, "structure_is_from": "the Materials Project"}, {"formula": "Co", "share_of_atoms": 0.167}, {"formula": "CoSb3", "space_group": "Im-3", "share_of_atoms": 0.133, "formation_energy_eV_per_atom": -0.142, "structure_is_from": "the Materials Project"}], "energy_above_that_mixture_meV_per_atom": 34}, "notes_on_the_results": {"notes": ["The formation energy is relative to double hcp La, ferromagnetic fcc Co (lower in r²SCAN than its usual form), fcc Pd (ferromagnetic in r²SCAN, unlike the real metal; the moments lower that metal by about 10 meV per Pd atom) and rhombohedral Sb.", "No lower state came from starting with parallel or opposed spins."]}, "run_times": {"relaxation_and_ground_state": ["The learned potential PET-OMat, first guess at the structure, which DFT may not use (10 atoms): 10 s on 4 vCPUs (AMD EPYC).", "r²SCAN single point, 9 runs: from 16 s (10 atoms, 144 k-points, light settings) to 59 s (20 atoms, 72 k-points, spin-polarised, light settings) on 4 vCPUs (AMD EPYC), summing to 5.1 min.", "r²SCAN single point, 2 runs (20 atoms, 72 k-points, spin-polarised, light settings): 33 s each on 16 vCPUs (AMD EPYC).", "r²SCAN relaxation, 2 runs (10 atoms): 12 s (192 k-points, 5 steps) and 12 s (432 k-points, 4 steps) on 16 vCPUs (AMD EPYC).", "r²SCAN single point with band energies (10 atoms, 216 k-points, bands at 121 k-points): 11 s on 16 vCPUs (AMD EPYC).", "r²SCAN single point with density of states (10 atoms, 147 k-points, 1,176-point k-mesh for the density of states): 11 s on 16 vCPUs (AMD EPYC).", "r²SCAN+SOC single point with density of states (10 atoms, 147 k-points, 1,176-point k-mesh for the density of states): 33 s on 16 vCPUs (AMD EPYC).", "Together these used 60 vCPU-minutes."]}}